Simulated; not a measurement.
{"formula": "Y2Ni3PtGa4", "space_group": "P-4m2", "property": "orbital make-up of the electronic states", "method": {"name": "r²SCAN, with Löwdin's projections of the states", "program": "our DFT code", "known_error": "In our tests on 61 crystals, our DFT code and VASP agreed within 0.05 eV on a centre and 1 point on a share nine times in ten, but another choice of orbitals often changes a share by 10 to 60% of itself, and typically moves a centre by 0.1 eV, or by 0.3 for an early metal's d and 0.7 for a metal's p."}, "notes": ["Our DFT code projects the states on free atoms' orbitals, made orthogonal by Löwdin's method, and our own script averages over energy, so counts and shares are approximate.", "A shell's centre is the mean energy of the middle 80% of its filled states, over all its element's atoms, and its marks are the means around their 10% and 90% points. Its count includes its share of the bonds, so a formally empty shell has one too.", "Energies are from the Fermi level, and states are counted down to −12 eV, or −17 for Y 4d, Ga 4s and Ga 4p. A shell may have gaps between its marks, so its centre is a mean and needn't be a level. Weight in a distant band can pull a mark far out, and the centre too.", "Densities of states are of both spins, and are converged to about 5%, except beside narrow peaks and in dips. Those at the Fermi level are averaged over about 0.1 eV, so beside a steep edge they take in its tail.", "The rest of the states lies in shells that aren't named, such as most elements' outer s, or in no orbital, as between the atoms. Most metals' empty p shells aren't projected on, so their neighbours' counts and shares take in part of that weight.", "The d shell of Y is wide enough to take in part of the neighbours' states, so its weight in the filled states and at the Fermi level can be too high.", "These states are calculated without spin–orbit coupling, which would split Pt 5d."], "structure": {"cell": {"a": 4.003, "c": 10.255}, "sites": [["Y", "2g", 0, 0.5, 0.2615], ["Ni", "1a", 0, 0, 0], ["Ni", "2g", 0, 0.5, 0.6312], ["Pt", "1b", 0.5, 0.5, 0], ["Ga", "1c", 0.5, 0.5, 0.5], ["Ga", "1d", 0, 0, 0.5], ["Ga", "2g", 0, 0.5, 0.8585]], "relaxed_in": "r²SCAN", "starting_structure": "a calculated one from the Alexandria database"}, "values": {"filled_shells": {"Y 4d": {"electrons_per_atom": 2.0, "centre_eV": -2.57, "lower_mark_eV": -6.9, "upper_mark_eV": -0.3}, "Ni 3d": {"electrons_per_atom": 8.9, "centre_eV": -1.88, "lower_mark_eV": -3.1, "upper_mark_eV": -1.0}, "Pt 5d": {"electrons_per_atom": 8.9, "centre_eV": -3.86, "lower_mark_eV": -5.4, "upper_mark_eV": -1.9}, "Ga 4s": {"electrons_per_atom": 1.2, "centre_eV": -6.88, "lower_mark_eV": -9.2, "upper_mark_eV": -2.5}, "Ga 4p": {"electrons_per_atom": 2.4, "centre_eV": -3.1, "lower_mark_eV": -6.7, "upper_mark_eV": -0.5}}, "states_at_the_fermi_level_per_eV_per_atom": 0.58, "mean_states_per_eV_per_atom_in_ranges_from_the_fermi_level": {"−1.5 to 0 eV": 0.72, "−0.3 to 0 eV": 0.68, "0 to 0.3 eV": 0.49, "0 to 1.5 eV": 0.45}, "shares_at_the_fermi_level_percent": {"Ga 4p": 33, "Ni 3d": 28, "Y 4d": 26, "Pt 5d": 4, "Ga 4s": 2, "the rest": 6}, "states_at_the_fermi_level_per_eV_per_atom_of_its_element": {"Y 4d": 0.76, "Ni 3d": 0.55, "Pt 5d": 0.22, "Ga 4s": 0.035, "Ga 4p": 0.49}}, "ground_state": {"method": "r²SCAN", "program": "our DFT code", "energy_above_hull_meV_per_atom": 35, "magnetic_order": "none"}, "notes_on_the_results": {"notes": ["Within 1.5 eV of the Fermi level the density of states, per eV and atom and averaged over about 0.1 eV, is highest (2.04) at the lower end of that range. Within 1.5 eV of the Fermi level it is lowest (0.33) at +1.25 eV."]}, "run_times": {"this_property": ["Our DFT code, r²SCAN single point with density of states (10 atoms, 324 k-points, 1,792-point k-mesh for the density of states): 32 s on 16 vCPUs (AMD EPYC)."]}}